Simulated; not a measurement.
{"formula": "As2Se", "space_group": "P-3m1", "property": "optical response and colour of a metal", "method": {"name": "r²SCAN+rVV10", "program": "dft", "known_error": "In our tests on 21 metals, its reflectance near 633 nm missed the measured one by 4 percentage points in the median, but by 19 to 28 in copper, TiN and AuAl₂, and in an earlier test by 38 in VN."}, "notes": ["The spectrum is that of independent particles, without local fields or spin–orbit coupling. The free electrons' damping isn't calculated, but taken as 0.1 eV. The transitions between bands are smeared by 0.1 eV, and their lifetimes, which would smooth peaks and dips, are left out.", "A reflectance is a flat surface's at normal incidence, and the colour is that of its mirror reflection in daylight. They and ε are means over polarisations. The film is free-standing and has that mean ε, and the sunlight is AM1.5G. The sphere is far smaller than the wavelength, and a value for a range is a mean over photon energy.", "Local fields would change ε most for light polarised perpendicular to its layers."], "caution": "Some of these results are doubtful; see the notes after them.", "values": {"unscreened_plasma_energy_of_free_electrons_eV": null, "polarisation_of_plasmon_and_onset": "none, as they are those of the mean ε", "lowest_plasmon_eV": null, "interband_onset_eV": null, "reflectance_percent": {"450 nm": 63, "550 nm": 58, "633 nm": 57, "650 nm": 56}, "permittivity_at_633_nm": {"ε1": 23, "ε2": 32}, "interband_ε2": {"0.5 eV": 19, "0.75 eV": 14, "1 eV": 15, "1.25 eV": 16, "1.5 eV": 21, "2 eV": 32, "3 eV": 27, "5 eV": 6.3}, "colour_CIELAB": {"L*": 81, "a*": 0, "b*": -4, "C*": 4}, "sunlight_absorbed_by_an_opaque_piece_percent": 45, "daylight_through_a_10_nm_film_percent": 11, "width_of_hyperbolic_range_eV": 0.0, "absorption_of_a_small_sphere_in_water_um2_per_um3": {"400 to 700 nm": 6.7, "700 to 1350 nm": 2.0}, "mean_interband_ε2_from_800_to_2500_nm": 16}, "structure": {"cell": {"a": 3.748, "c": 16.907}, "sites": [["As", "2c", 0, 0, 0.3549], ["As", "2d", "1/3", "2/3", 0.1035], ["As", "2d", "1/3", "2/3", 0.4316], ["Se", "1a", 0, 0, 0], ["Se", "2d", "1/3", "2/3", 0.8101]], "relaxed_in": "r²SCAN+rVV10", "starting_structure": "a guess, made by putting other elements into a structure that a learned potential had relaxed, and scaling its cell"}, "ground_state": {"method": "r²SCAN+rVV10", "program": "dft", "energy_above_hull_meV_per_atom": 27, "magnetic_order": "none"}, "notes_on_the_results": {"notes": ["In this method it is a semimetal, whose few free carriers depend on how the Fermi level is smeared. Their plasma energy comes out about 1.1 eV (1.2 across c and 1.0 along c), which is too rough to count as a value, and the plasmon gets none either.", "Up to 8 eV, the mean ε₂ of the transitions between bands has a local peak of 37 at 2.6 eV. It is already over 1 at 0.3 eV, the lowest energy that is looked at, so no onset is given.", "At 633 nm, depending on the polarisation, it reflects 59% across c and 51% along c, a contrast of 8 points.", "The absorption of a small sphere of it in water has no strong, clear peak between 0.5 and 5 eV, but rises to 78 μm² per μm³ by 5 eV. The sphere's plasmon needs ε₁ near −3.5 and a small ε₂.", "From 7.69 eV to 8 eV, the highest that is looked at, ε₁ is negative for one polarisation and positive for another, and that is the widest of several such stretches. But to count as hyperbolic it has to be larger in size than ε₂ in both, and no such range is 0.05 eV wide. Within that stretch it comes nearest at 7.92 eV, where ε is −1.4 + 2.4i across c and 0.81 + 2.2i along c.", "The remaining notes are on the crystal's structure and ground state.", "The ground state's bands, in r²SCAN+rVV10, touch or overlap only slightly, and that functional can close a real gap."]}, "run_times": {"this_property": ["r²SCAN+rVV10 single point with independent-particle optics (9 atoms, 288 k-points, 58 empty bands): 24 min on 4 vCPUs (AMD EPYC)."]}}